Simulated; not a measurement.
{"formula": "TaRuPdPt", "space_group": "Pmmm", "property": "orbital make-up of the electronic states", "method": {"name": "r²SCAN, with Löwdin's projections of the states", "program": "our DFT code", "known_error": "In our tests on 61 crystals, our DFT code and VASP agreed within 0.05 eV on a centre and 1 point on a share nine times in ten, but another choice of orbitals often changes a share by 10 to 60% of itself, and typically moves a centre by 0.1 eV, or by 0.3 for an early metal's d and 0.7 for a metal's p."}, "notes": ["Our DFT code projects the states on free atoms' orbitals, made orthogonal by Löwdin's method, and our own script averages over energy, so counts and shares are approximate.", "A shell's centre is the mean energy of the middle 80% of its filled states, over all its element's atoms, and its marks are the means around their 10% and 90% points. Its count includes its share of the bonds, so a formally empty shell has one too.", "Energies are from the Fermi level, and states are counted down to −12 eV, or −17 for Ta 5d. A shell may have gaps between its marks, so its centre is a mean and needn't be a level. Weight in a distant band can pull a mark far out, and the centre too.", "Densities of states are of both spins, and are converged to about 5%, except beside narrow peaks and in dips. Those at the Fermi level are averaged over about 0.1 eV, so beside a steep edge they take in its tail.", "The rest of the states lies in shells that aren't named, such as most elements' outer s, or in no orbital, as between the atoms. Most metals' empty p shells aren't projected on, so their neighbours' counts and shares take in part of that weight.", "These states are calculated without spin–orbit coupling, which would split Pt 5d and Ta 5d."], "values": {"filled_shells": {"Ta 5d": {"electrons_per_atom": 3.7, "centre_eV": -3.51, "lower_mark_eV": -6.1, "upper_mark_eV": -1.1}, "Ru 4d": {"electrons_per_atom": 7.4, "centre_eV": -2.53, "lower_mark_eV": -5.5, "upper_mark_eV": -0.6}, "Pd 4d": {"electrons_per_atom": 9.1, "centre_eV": -3.94, "lower_mark_eV": -6.0, "upper_mark_eV": -1.7}, "Pt 5d": {"electrons_per_atom": 8.8, "centre_eV": -4.14, "lower_mark_eV": -6.0, "upper_mark_eV": -1.6}}, "states_at_the_fermi_level_per_eV_per_atom": 0.67, "mean_states_per_eV_per_atom_in_ranges_from_the_fermi_level": {"−1.5 to 0 eV": 0.79, "−0.3 to 0 eV": 0.64, "0 to 0.3 eV": 0.56, "0 to 1.5 eV": 0.61}, "shares_at_the_fermi_level_percent": {"Ru 4d": 43, "Pt 5d": 22, "Pd 4d": 21, "Ta 5d": 8, "the rest": 5}, "states_at_the_fermi_level_per_eV_per_atom_of_its_element": {"Ta 5d": 0.22, "Ru 4d": 1.17, "Pd 4d": 0.56, "Pt 5d": 0.59}}, "structure": {"cell": {"a": 3.824, "b": 3.879, "c": 4.046}, "sites": [["Ta", "1a", 0, 0, 0], ["Ru", "1f", 0.5, 0.5, 0], ["Pd", "1g", 0, 0.5, 0.5], ["Pt", "1d", 0.5, 0, 0.5]], "relaxed_in": "r²SCAN", "starting_structure": "a calculated one from the Alexandria database"}, "ground_state": {"method": "r²SCAN", "program": "our DFT code", "energy_above_hull_meV_per_atom": 55, "magnetic_order": "none"}, "notes_on_the_results": {"notes": ["Within 1.5 eV of the Fermi level the density of states, per eV and atom and averaged over about 0.1 eV, is highest (1.20) at +1.25 eV. Within 1.5 eV of the Fermi level it is lowest (0.15) at +0.60 eV."]}, "run_times": {"this_property": ["Our DFT code, r²SCAN single point with density of states (4 atoms, 9×9×9 k-mesh, 4,624-point k-mesh for the density of states): 37 s on 4 vCPUs (AMD EPYC)."]}}